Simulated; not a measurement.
{"formula": "Ru2GeSi", "space_group": "P4/mmm", "property": "orbital make-up of the electronic states", "method": {"name": "r²SCAN, with Löwdin's projections of the states", "program": "our DFT code", "known_error": "In our tests on 61 crystals, our DFT code and VASP agreed within 0.05 eV on a centre and 1 point on a share nine times in ten, but another choice of orbitals often changes a share by 10 to 60% of itself, and typically moves a centre by 0.1 eV, or by 0.3 for an early metal's d and 0.7 for a metal's p."}, "notes": ["Our DFT code projects the states on free atoms' orbitals, made orthogonal by Löwdin's method, and our own script averages over energy, so counts and shares are approximate.", "A shell's centre is the mean energy of the middle 80% of its filled states, over all its element's atoms, and its marks are the means around their 10% and 90% points. Its count includes its share of the bonds, so a formally empty shell has one too.", "Energies are from the Fermi level, and states are counted down to −12 eV, or −17 for Ge 4s, Ge 4p and Si 3p. A shell may have gaps between its marks, so its centre is a mean and needn't be a level. Weight in a distant band can pull a mark far out, and the centre too.", "Densities of states are of both spins, and are converged to about 5%, except beside narrow peaks and in dips. Those at the Fermi level are averaged over about 0.1 eV, so beside a steep edge they take in its tail.", "The rest of the states lies in shells that aren't named, such as most elements' outer s, or in no orbital, as between the atoms. Most metals' empty p shells aren't projected on, so their neighbours' counts and shares take in part of that weight."], "values": {"filled_shells": {"Ru 4d": {"electrons_per_atom": 7.5, "centre_eV": -3.33, "lower_mark_eV": -6.9, "upper_mark_eV": -1.3}, "Ge 4s": {"electrons_per_atom": 1.3, "centre_eV": -10.09, "lower_mark_eV": -12.6, "upper_mark_eV": -3.1}, "Ge 4p": {"electrons_per_atom": 2.5, "centre_eV": -5.38, "lower_mark_eV": -9.4, "upper_mark_eV": -2.0}, "Si 3p": {"electrons_per_atom": 2.5, "centre_eV": -5.39, "lower_mark_eV": -9.1, "upper_mark_eV": -2.1}}, "states_at_the_fermi_level_per_eV_per_atom": 0.15, "mean_states_per_eV_per_atom_in_ranges_from_the_fermi_level": {"−1.5 to 0 eV": 0.4, "−0.3 to 0 eV": 0.13, "0 to 0.3 eV": 0.17, "0 to 1.5 eV": 0.57}, "shares_at_the_fermi_level_percent": {"Ru 4d": 52, "Ge 4p": 12, "Ge 4s": 10, "Si 3p": 10, "the rest": 16}, "states_at_the_fermi_level_per_eV_per_atom_of_its_element": {"Ru 4d": 0.15, "Ge 4s": 0.062, "Ge 4p": 0.074, "Si 3p": 0.058}}, "structure": {"cell": {"a": 2.957, "c": 5.946}, "sites": [["Ru", "2g", 0, 0, 0.2589], ["Ge", "1c", 0.5, 0.5, 0], ["Si", "1d", 0.5, 0.5, 0.5]], "relaxed_in": "r²SCAN", "starting_structure": "a calculated one from the Alexandria database"}, "ground_state": {"method": "r²SCAN", "program": "our DFT code", "energy_above_hull_meV_per_atom": 42, "magnetic_order": "none"}, "notes_on_the_results": {"notes": ["Within 1.5 eV of the Fermi level the density of states, per eV and atom and averaged over about 0.1 eV, is highest (1.16) at +1.00 eV. It stays above half of that from +0.63 to +1.33 eV. Within 1.5 eV of the Fermi level it is lowest (0.13) at −0.20 eV."]}, "run_times": {"this_property": ["Our DFT code, r²SCAN single point with density of states (4 atoms, 864 k-points, 5,324-point k-mesh for the density of states): 15 s on 4 vCPUs (AMD EPYC)."]}}